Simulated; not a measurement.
{"series": "Fe on B's site in different crystals, at a charge of −1, as a scatterer of heat", "what_changes": "the host, in order of its own conductivity", "about": "These values are gathered from the members' own records, and the series may have further members that aren't given here. A pair of members is compared in the methods that have both. The methods disagree on it if two put it in opposite orders, each by more than any stated margin, and it's otherwise too close to tell if one is within that margin. Signs are counted likewise. A percentage is null where the mean size is within the margin. Agreement between methods doesn't show that they're right.", "quantities": [{"quantity": "the thermal resistivity that 1e20 defects per cm³ add at 300 K, in m K/kW", "methods_and_checks": ["Each value is from VASP's force constants in that method, our T-matrix for one defect, and phono3py's Boltzmann equation, with our own sum over the three lowest branches. HSE06 and PBEsol take part of their force constants from r²SCAN, so the three aren't independent. Scattering by free carriers is left out, and for dopants that give them the measured added resistivity is typically four times r²SCAN's. For other impurities r²SCAN's is typically off by a factor of 1.6, either way. Both missed our pass mark of 1.5. Defects nearly always lower the conductivity, so the tally of signs says little here."], "members": [{"member": "cubic BN", "r²SCAN": 1.92}, {"member": "BAs", "r²SCAN": 7.17, "HSE06": 7.29}]}, {"quantity": "the fall in the conductivity, as a mean over directions, at 300 K with 1e20 defects per cm³, in per cent", "methods_and_checks": ["Each value is from VASP's force constants in that method, our T-matrix for one defect, and phono3py's Boltzmann equation, with our own sum over the three lowest branches. HSE06 and PBEsol take part of their force constants from r²SCAN, so the three aren't independent. Scattering by free carriers is left out, and for dopants that give them the measured added resistivity is typically four times r²SCAN's. For other impurities r²SCAN's is typically off by a factor of 1.6, either way. Both missed our pass mark of 1.5. Defects nearly always lower the conductivity, so the tally of signs says little here."], "members": [{"member": "cubic BN", "r²SCAN": 60.2}, {"member": "BAs", "r²SCAN": 91.2, "HSE06": 92.2}]}, {"quantity": "the guest's mean stiffness against being moved alone, as a change in per cent from that of the atom that it replaces", "methods_and_checks": ["Each value is from VASP's force constants in that method, our T-matrix for one defect, and phono3py's Boltzmann equation, with our own sum over the three lowest branches. HSE06 and PBEsol take part of their force constants from r²SCAN, so the three aren't independent. Scattering by free carriers is left out, and for dopants that give them the measured added resistivity is typically four times r²SCAN's. For other impurities r²SCAN's is typically off by a factor of 1.6, either way. Both missed our pass mark of 1.5."], "members": [{"member": "cubic BN", "r²SCAN": -15.0}, {"member": "BAs", "r²SCAN": -1.0, "HSE06": -6.0}]}]}